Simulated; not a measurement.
{"formula": "RbH2Cl", "space_group": "Pmmn", "property": "Bader charges", "method": {"name": "r²SCAN+rVV10, with Bader's analysis of the density", "program": "our DFT code", "known_error": "In our tests on over 100 crystals, our DFT code's and VASP's mean charges of an element differed by 0.01 e in the median, and by about 0.3 e at most, in perchlorates, where our DFT code's match a calculation with all the electrons."}, "notes": ["A Bader charge is not an oxidation state: in a salt it's usually smaller, and in an alloy it also counts how the atoms share the space.", "Our own script averages the atoms' charges, and gives any maximum of the density on a bond between two like atoms of a non-metal or metalloid to those atoms.", "The remaining notes are on the crystal's structure and ground state.", "The gap in r²SCAN+rVV10 is typically 20 to 30% too narrow, by our tests."], "caution": "The crystal's structure or ground state is in some doubt; see the notes after the results.", "values": {"mean_charges_e": {"Rb": 0.86, "H": -0.01, "Cl": -0.85}, "mean_basin_volumes_Å3": {"Rb": 28.5, "H": 9.3, "Cl": 38.5}}, "structure": {"origin_choice": 2, "cell": {"a": 4.568, "b": 4.628, "c": 8.141}, "sites": [["Rb", "2a", 0.25, 0.25, 0.202], ["H", "4e", 0.25, 0.6694, 0.5295], ["Cl", "2a", 0.25, 0.25, 0.8051]], "relaxed_in": "r²SCAN+rVV10", "starting_structure": "a calculated one from the Open Quantum Materials Database"}, "ground_state": {"method": "r²SCAN+rVV10", "program": "our DFT code", "energy_above_hull_meV_per_atom": 31, "magnetic_order": "none"}, "notes_on_the_results": {"notes": ["The remaining notes are on the crystal's structure and ground state.", "The crystal's strongest bonds, judged by their lengths, formed layers before its relaxation, and now form a three-dimensional network."]}, "run_times": {"this_property": ["Our DFT code, r²SCAN+rVV10 single point with Bader charges (8 atoms, 216 k-points): 13 s on 4 vCPUs (Intel Xeon)."]}}